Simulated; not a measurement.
{"formula": "Zr2CuAuGa2", "space_group": "P3m1", "property": "relaxed structure and formation energy", "method": {"name": "r²SCAN", "program": "our DFT code", "known_error": "On alloys and other crystals with few anions or none in our tests, it missed measured formation enthalpies by 0.05 eV per atom and volumes by 1.5% on average. Its competing phases and elements may have used one too. Put on one zero, their energies agreed within 0.13 meV per atom in nine of ten, but about one magnetic run in fifty ended in another state."}, "notes": ["A learned potential took the relaxation's first steps, and DFT finished it. No distortion of lower symmetry was looked for, except any that an order of spins or orbitals brings, so the crystal may be unstable against one.", "The values with spin–orbit coupling rest on a further run, with no atom moved. All the others leave it out. In our tests on six compounds, our DFT code and VASP differed by 0.01 eV per atom on average in the coupling's effect on the formation energy.", "The hull is built from a list of measured and predicted phases of these elements, in the same method. Most of those were relaxed by a learned potential and then loosely by DFT, which in a few left the potential's cell as it was.", "In our tests the cohesive energies of 22 transition metals missed by 0.4 eV per atom on average, and a compound carries its elements' errors in proportion.", "The states at the Fermi level are averaged over about 0.1 eV.", "A label such as Zr1 counts that element's sites, in the structure's order.", "The formation energy is relative to ω-Zr (lower in r²SCAN than its usual form), fcc Cu, fcc Au and α-Ga.", "Our list of phases has no other structure of this formula, so none was compared."], "values": {"formation_energy_eV_per_atom": -0.589, "energy_above_hull_meV_per_atom": 7, "cohesive_energy_eV_per_atom": 4.65, "band_gap_eV": 0.0, "states_at_fermi_level_per_eV_per_atom": 0.27, "unenhanced_sommerfeld_coefficient_mJ_per_K2_per_mol_of_atoms": 0.64, "density_g_per_cm3": 9.17, "volume_Å3_per_atom": 17.58, "magnetic_order": "none", "formation_energy_with_spin_orbit_eV_per_atom": -0.608, "band_gap_with_spin_orbit_eV": 0.0, "states_at_fermi_level_with_spin_orbit_per_eV_per_atom": 0.27, "dimensions_of_bonding": 3, "is_polar": true, "nearest_neighbours_Å": {"Cu–Ga": 2.5, "Au–Ga": 2.53, "Zr–Cu": 2.82, "Zr–Ga": 2.86}, "neighbours": {"Zr1": "3 Cu at 2.82 Å, 3 Au at 2.84 Å, 6 Ga (3 at 3.05 and 3 at 3.17 Å) and 2 Zr at 3.25 and 3.43 Å", "Zr2": "6 Ga (3 at 2.86 and 3 at 2.87 Å), 3 Cu at 3.10 Å, 3 Au at 3.19 Å and 2 Zr at 3.25 and 3.43 Å", "Cu": "3 Ga at 2.50 Å, 1 Au at 2.77 Å and 6 Zr (3 at 2.82 and 3 at 3.10 Å)", "Au": "3 Ga at 2.53 Å, 1 Cu at 2.77 Å and 6 Zr (3 at 2.84 and 3 at 3.19 Å)", "Ga1": "3 Cu at 2.50 Å, 6 Zr (3 at 2.87 and 3 at 3.05 Å) and 1 Ga at 2.91 Å", "Ga2": "3 Au at 2.53 Å, 6 Zr (3 at 2.86 and 3 at 3.17 Å) and 1 Ga at 2.91 Å"}, "lowest_mixture_of_other_formulas": [{"formula": "ZrAuGa", "space_group": "P-6m2", "share_of_atoms": 0.5, "formation_energy_eV_per_atom": -0.68, "structure_is_from": "the Materials Project"}, {"formula": "ZrCuGa", "space_group": "P-6m2", "share_of_atoms": 0.5, "formation_energy_eV_per_atom": -0.512, "structure_is_by_analogy": true}], "energy_above_that_mixture_meV_per_atom": 7}, "structure": {"cell": {"a": 4.269, "c": 6.684}, "sites": [["Zr", "1a", 0, 0, 0], ["Zr", "1a", 0, 0, 0.4867], ["Cu", "1b", "1/3", "2/3", 0.2049], ["Au", "1b", "1/3", "2/3", 0.79], ["Ga", "1c", "2/3", "1/3", 0.2677], ["Ga", "1c", "2/3", "1/3", 0.7027]], "relaxed_in": "r²SCAN", "before_relaxation": {"source": "a calculated one from the Open Quantum Materials Database", "space_group": "P3m1", "cell": {"a": 4.314, "c": 6.666}, "sites": [["Zr", "1a", 0, 0, 0], ["Zr", "1a", 0, 0, 0.4859], ["Cu", "1b", "1/3", "2/3", 0.2071], ["Au", "1b", "1/3", "2/3", 0.7851], ["Ga", "1c", "2/3", "1/3", 0.2634], ["Ga", "1c", "2/3", "1/3", 0.7063]]}}, "notes_on_the_results": {"notes": ["No lower state came from starting with parallel spins.", "It has no gap, as the valence and conduction bands overlap, by at least 0.61 eV.", "With spin–orbit coupling it has no gap, as the valence and conduction bands overlap by at least 0.63 eV. Without it there is none, as they overlap by at least 0.61 eV. The two overlaps come from different k-points, so a change in them needn't all be the coupling's."]}, "run_times": {"relaxation_and_ground_state": ["The learned potential PET-MAD, first guess at the structure, which DFT may not use (6 atoms): 13 s on 4 vCPUs (AMD EPYC).", "Our DFT code, r²SCAN single point, 5 runs (6 atoms): from 9 s (384 k-points, light settings) to 26 s (972 k-points) on 4 vCPUs (AMD EPYC), summing to 86 s.", "Our DFT code, r²SCAN relaxation (6 atoms, 450 k-points, 5 steps): 25 s on 4 vCPUs (AMD EPYC).", "Our DFT code, r²SCAN single point with band energies, 3 runs (6 atoms, 450 k-points): from 12 s (bands at 24 k-points) to 33 s (bands at 254 k-points) on 4 vCPUs (AMD EPYC), summing to 59 s.", "Our DFT code, r²SCAN single point with band energies (6 atoms, 450 k-points, bands at 824 k-points): 26 s on 16 vCPUs (AMD EPYC).", "Our DFT code, r²SCAN single point with density of states (6 atoms, 240 k-points, 1,920-point k-mesh for the density of states): 23 s on 4 vCPUs (AMD EPYC).", "Our DFT code, r²SCAN+SOC single point with density of states (6 atoms, 240 k-points, 1,920-point k-mesh for the density of states): 26 s on 16 vCPUs (AMD EPYC).", "Our DFT code, r²SCAN+SOC single point with band energies (6 atoms, 240 k-points, bands at 12 k-points): 21 s on 4 vCPUs (AMD EPYC).", "Together these used 29 vCPU-minutes."]}}